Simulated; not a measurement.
{"formula": "BaPd(IO3)4", "space_group": "P1", "property": "relaxed structure and ground state", "method": {"name": "PBE", "program": "VASP 6.6.1", "in_general": "The crystal is relaxed with density functional theory in VASP, a plane-wave PAW code, using PBE, a GGA functional, with spin. DFT starts from a learned potential's guess (PET-MAD or PET-OMat) where that lies near the starting structure, and from the starting structure too where the guess goes far. A few collinear magnetic orders are tried wherever a moment survives, and the relaxation keeps the starting symmetry unless such an order lowers it. All this is at 0 K, for perfectly ordered crystals, without zero-point energy, spin–orbit coupling, a Hubbard U or long-range dispersion forces. VASP gives the energies, forces and stresses, and our own optimiser moves the atoms and the cell, with the stress corrected for the finite cutoff."}, "values": {"volume_Å3_per_atom": 18.16, "density_g_per_cm3": 4.79, "formation_energy_eV_per_atom": -0.687, "band_gap_eV": 1.91, "least_direct_gap_eV": 1.94, "magnetic_order": "none"}, "structure": {"cell": {"a": 6.068, "b": 7.552, "c": 8.215, "alpha": 105.18, "beta": 95.38, "gamma": 112.78}, "sites": [["Ba", "1a", -0.006, -0.0009, 0.0044], ["Pd", "1a", 0.2262, 0.9996, 0.4714], ["I", "1a", 0.3032, 0.7088, 0.6972], ["I", "1a", 0.2923, 0.6351, 0.176], ["I", "1a", 0.6017, 0.3473, 0.847], ["I", "1a", 0.6805, 0.2972, 0.3372], ["O", "1a", 0.0221, 0.3909, 0.0848], ["O", "1a", 0.0923, 0.8013, 0.6014], ["O", "1a", 0.1047, 0.781, 0.2392], ["O", "1a", 0.1807, 0.7183, 0.8936], ["O", "1a", 0.2989, 0.2247, 0.6918], ["O", "1a", 0.3439, 0.1968, 0.3383], ["O", "1a", 0.4013, 0.6265, 0.3861], ["O", "1a", 0.4688, 0.2997, 0.0319], ["O", "1a", 0.5833, 0.9455, 0.7763], ["O", "1a", 0.6292, 0.6053, 0.8881], ["O", "1a", 0.6999, 0.0603, 0.2341], ["O", "1a", 0.811, 0.3492, 0.5629]], "relaxed_in": "PBE", "starting_structure": "a measured one from the Crystallography Open Database", "before_relaxation": {"space_group": "P1", "cell": {"a": 5.753, "b": 7.33, "c": 8.119, "alpha": 105.49, "beta": 94.39, "gamma": 112.42}, "sites": [["Ba", "1a", 0, 0, 0], ["Pd", "1a", 0.2128, 0.9973, 0.4757], ["I", "1a", 0.2985, 0.6913, 0.6889], ["I", "1a", 0.3077, 0.6441, 0.1756], ["I", "1a", 0.6072, 0.3428, 0.8489], ["I", "1a", 0.6821, 0.307, 0.3455], ["O", "1a", 0.0314, 0.3975, 0.0949], ["O", "1a", 0.0744, 0.7745, 0.5884], ["O", "1a", 0.1074, 0.7906, 0.2329], ["O", "1a", 0.1694, 0.6942, 0.8845], ["O", "1a", 0.2884, 0.212, 0.7066], ["O", "1a", 0.3424, 0.2166, 0.3568], ["O", "1a", 0.4244, 0.6466, 0.3865], ["O", "1a", 0.4844, 0.3097, 0.0453], ["O", "1a", 0.5784, 0.938, 0.7711], ["O", "1a", 0.6264, 0.6029, 0.8772], ["O", "1a", 0.6944, 0.0628, 0.227], ["O", "1a", 0.8134, 0.3406, 0.5641]]}}, "measured": ["Measured at an unlisted temperature: a = 5.753 Å, b = 7.330 Å, c = 8.119 Å, α = 105.49°, β = 94.39° and γ = 112.42° (Sun et al., Inorganic Chemistry, 2010; COD 4316840). The relaxed volume is 9.4% larger. In the measured cell, the relaxed fractional coordinates put every atom within 0.19 Å of its measured place."], "notes_on_the_results": {"notes": ["Relaxed BaPd(IO₃)₄: space group P1, 18 atoms in the primitive cell, 18.16 Å³ per atom, 4.79 g/cm³", "Neighbours: Ba has 9 O (8 at 2.77 to 3.03 and 1 at 3.47 Å) [1 more O at 3.70 Å]. Pd has 4 O (2 at 2.01, 1 at 2.02 and 1 at 2.03 Å) [PdO₄ square, angles 86 to 94°]. I1, I2, I3 and I4 have 3 O at 1.82 to 1.89 Å [IO₃ trigonal pyramid]. O1, O4, O8, O9, O10 and O11 have 1 I at 1.82 to 1.84 Å and 1 Ba at 2.77 to 2.84 Å. O2 has 1 I at 1.88 Å, 1 Pd at 2.02 Å (I–O–Pd 118°) and 1 Ba at 3.47 Å. O3 and O6 have 1 I at 1.89 Å, 1 Pd at 2.01 to 2.03 Å (I–O–Pd 115 to 118°) and 1 Ba at 2.93 to 3.03 Å. O5 has 1 I at 1.87 Å and 1 Pd at 2.01 Å (I–O–Pd 121°). O7 and O12 have 1 I at 1.82 Å. The shortest Ba–Pd distance is 3.96 Å.", "Formation energy: −0.687 eV per atom, from bcc Ba (space group Im-3m), fcc Pd (space group Fm-3m, ferromagnetic in PBE, unlike the real metal), solid I₂ (space group Cmce) and O₂ molecules.", "Magnetism: no moments survive from a start with parallel spins.", "Band gap (PBE): 1.91 eV, indirect, from the zone-boundary point k = (0, 0, 0.5) to the zone-boundary point k = (0.5, 0, −0.5). The least direct gap is 1.94 eV, at the zone-boundary point k = (0.5, 0, −0.5). Here k is in the reciprocal axes of the conventional cell."]}, "run_times": {"this_calculation": ["VASP, PBE single point, 2 runs (18 atoms): 49 s (24 k-points, spin-polarised, light settings) and 99 s (72 k-points) on 32 vCPUs (AMD EPYC).", "The learned potential PET-OMat, finite-difference Hessian to precondition DFT's relaxation (18 atoms): 15 s on 4 vCPUs (AMD EPYC).", "VASP, PBE relaxation (18 atoms, 24 k-points, 6 steps): 3.8 min on 32 vCPUs (AMD EPYC).", "VASP, PBE single point with band energies (18 atoms, 36 k-points, bands at 245 k-points): 6.0 min on 32 vCPUs (AMD EPYC).", "Together these used 6.5 vCPU-hours."]}}